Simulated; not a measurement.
{"film": "amorphous In–Ga–Zn oxide (In:Ga:Zn = 1:1:2)", "defect": "an oxygen vacancy", "method": "Plane-wave PAW DFT in VASP 6.6.1, with the potentials In_d, Ga_d_GW, Zn, O and H, at 450 eV, in a periodic amorphous cell of about 72 metal atoms, made self-consistent at the one k-point (¼, ¼, ¼). Each run begins with a rough one in PBEsol, which in a charged cell gives a BRMIX warning, as it starts from neutral atoms. Every run is a single point at a structure that r²SCAN relaxed in our DFT code, in a cell that a learned potential had quenched. A defect's structure is a minimum from a search about one site. It needn't be the lowest there, nor its charge the stable one. The cell has one defect for about 100 O, and a uniform background cancels any charge. Its O are matched to the perfect film's by the least movement, which also names any vacant site, and a distance from the defect is from the nearest of that site and its H. r²SCAN and LAK are meta-GGAs, and HSE06 is a screened hybrid. A quadrupole coupling, as NMR sees it, is C_Q = eQV_zz/h, where V_zz is the largest principal value in size of the electric field gradient at the nucleus, with the atoms at rest and no spin. η is that tensor's asymmetry, from 0 to 1, and near 1 the sign of C_Q means little. Q is 2.85783 for ²H, −25.58 for ¹⁷O, 772 for ¹¹⁵In, 107 for ⁷¹Ga and 122 for ⁶⁷Zn, in mb (Pyykkö, Mol. Phys. 116, 1328, 2018), the last good to 8%. The cores are frozen, so their polarisation is left out. The atoms described are any H, any hydroxyl's O, the nearest metal to any H on metal and, where electrons are trapped, the nearby metal or pair of metals whose spheres gain most s electrons in r²SCAN. Beside an H, those must also match the metals that hold the electrons in our DFT code. If that leaves no O or no metal, the most changed one is added, which is that within 4 Å whose 1s level the defect moves most, up or down. In, Ga and Zn count as bonded to O within 2.65, 2.35 and 2.5 Å, and to H within 2.45, 2.2 and 2.25, and H to O within 1.3.", "film's_making": "The film is modelled by 8 cubic, periodic and stoichiometric cells of 162 atoms, with no surface and no hydrogen of their own. A learned potential cooled each from a melt, at 30 K/ps from 1,900 to 700 K, at no pressure. Most compositions were cooled more slowly, but those like this one then tend to crystallise. r²SCAN relaxed the cells to zero pressure, though a cube keeps a shear stress of about 1 GPa, and aged them: it put a vacancy (neutral, and +2) or a proton at each O, or a hydride beside each metal atom, relaxed, undid that and relaxed again, and kept any form that was over 0.04 eV lower with no O–O or metal–metal bond. A wider search can still find lower ones. A sputtered or ALD film isn't made so, and its structure may differ.", "known_errors": "Against PySCF's r²SCAN with all electrons in 11 small molecules, the gradients at In, Ga and Zn were on average 10 to 12% too small with the usual potentials, and 2 to 4% with semicore ones, which free the next s and p shells. With either they were about 4% too small at O, and 3% too large at H. In four cells of amorphous InGaZnO₄, semicore potentials raised In's by 10%, Ga's by 9% and Zn's by 4%. No value here is corrected for that. In five defects' cells with the usual potentials, a cutoff of 600 eV or four k-points moved an element's in r²SCAN by under 1% on average. No larger cell was tried, and no second code has repeated a film.", "lab_check": "Against seven measured couplings of Zn, Ga and O in crystalline oxides and hydroxides, r²SCAN's median miss was 20%, which misses our bar of 15%, LAK's 20% and HSE06's 18%. r²SCAN's were 20 to 26% too small at three Ga, 43% at the one Zn, and up to 17% too large at three O. With semicore potentials, which we tried afterwards, its median miss was 18%. We found none at In or H, or in a film.", "series": "Quadrupole couplings: oxygen vacancies in amorphous In–Ga–Zn oxide (In:Ga:Zn = 1:1:2)", "cell": {"name": "cell 2, site 103", "atoms_with_no_defect": "In18 Ga18 Zn36 O90", "side_Å": 12.79, "film's_density_g/cm³": 5.67}, "charge": "+2", "metals_about_the_vacant_site_in_the_perfect_film": "InGaZn2", "atoms_within_4_Å_of_the_defect_or_described_below,_by_their_numbers_in_this_cell,_xyz_in_Å": "the vacant site: 0.00 0.00 0.00; Zn 53: -1.57 1.59 0.92; O 140: -2.31 0.52 -0.52; In 16: 1.80 1.67 -0.11; Zn 39: 1.02 -0.71 -2.45; O 85: 2.39 0.45 1.47; O 86: 0.09 2.67 0.96; Zn 52: 1.80 -1.46 1.79; Ga 33: -1.31 -0.99 2.46; O 73: 2.33 0.54 -1.81; O 88: 0.78 2.61 -1.67; O 109: -1.56 0.73 2.74; O 82: 0.20 -2.38 -2.20; O 150: -2.37 -1.88 1.26; O 104: 2.09 -2.65 0.29; O 98: 0.21 -1.82 2.88; In 9: -3.61 -1.07 -0.36; Ga 22: 1.11 -3.47 -1.06; Ga 24: -2.99 1.82 -1.65; O 87: 0.41 0.55 -3.83", "about_this_form": ["The film doesn't go back once this defect is undone, so its changes include a lasting rearrangement."], "nuclei": [{"nucleus": "¹⁷O of atom 98", "is": "the most changed O within 4 Å", "neighbours_(and_how_many_O_each_metal_has)": "Ga at 1.78 Å (3 O), Zn at 1.96 Å (4 O), Zn at 2.02 Å (4 O)", "from_the_defect_Å": 3.41, "in_the_perfect_film": "Ga at 1.80 Å (4 O), Zn at 1.91 Å (4 O), Zn at 1.95 Å (4 O)", "moved_from_there_Å": 0.41, "in_the_perfect_film_in_r²SCAN": {"C_Q_MHz": 4.4, "η": 0.72}, "C_Q_MHz": {"r²SCAN": 4.77, "LAK": 4.43, "HSE06": 4.97}, "η": {"r²SCAN": 0.64, "LAK": 0.65, "HSE06": 0.65}}, {"nucleus": "⁷¹Ga of atom 33", "is": "the most changed metal within 4 Å", "neighbours": "O at 1.77, 1.78 and 1.83 Å; nearest metal Ga at 2.90 Å", "from_the_defect_Å": 2.96, "in_the_perfect_film": "O at 1.80, 1.84, 1.88 and 1.89 Å; nearest metal Zn at 2.69 Å", "moved_from_there_Å": 1.16, "in_the_perfect_film_in_r²SCAN": {"C_Q_MHz": -14.1, "η": 0.23}, "C_Q_MHz": {"r²SCAN": 61.9, "LAK": 62.0, "HSE06": 64.2}, "η": {"r²SCAN": 0.28, "LAK": 0.28, "HSE06": 0.29}}], "other_atoms_within_4_Å": {"columns": "the atom (and its neighbours), its distance from the defect in Å, C_Q in MHz in the perfect film in r²SCAN, the same here in r²SCAN, LAK and HSE06, and η here in r²SCAN", "rows": ["Zn 53 (4 O, was 5 O) 2.42 18.0 20.6 21.0 20.9 0.83", "O 140 (InGaZn) 2.42 4.68 5.01 4.65 5.19 0.42", "In 16 (5 O, was 6 O) 2.45 135 -268 -265 -285 0.92", "Zn 39 (4 O) 2.75 23.9 35.1 35.6 36.0 0.85", "O 85 (InGaZn2) 2.84 -2.31 3.46 3.24 3.65 0.94", "O 86 (In2GaZn) 2.84 -3.05 -2.54 -2.48 -2.55 0.92", "Zn 52 (4 O) 2.93 21.2 20.6 21.0 21.0 0.47", "O 73 (InGaZn2) 3.00 -2.00 2.84 2.70 2.91 0.25", "O 88 (In2Ga) 3.19 3.55 4.44 4.04 4.73 0.51", "O 109 (GaZn2, was Ga2Zn) 3.24 -4.53 4.90 4.69 5.04 0.50", "O 82 (InGaZn) 3.25 4.74 4.30 4.07 4.39 0.34", "O 150 (InGa2) 3.28 4.11 5.13 4.77 5.38 0.59", "O 104 (Ga2Zn) 3.39 4.94 5.13 4.71 5.37 0.12", "In 9 (5 O) 3.78 309 340 336 357 0.98", "Ga 22 (4 O) 3.79 -12.4 -10.8 -10.7 -11.3 0.67", "Ga 24 (4 O) 3.87 -11.5 14.8 14.7 15.2 0.95", "O 87 (InGaZn2) 3.89 2.65 -1.89 -1.64 -2.03 0.71"]}, "run_times": ["r²SCAN ground state, with core levels and field gradients, in VASP, 2 runs (161 to 162 atoms): 488 to 608 s each on 16 vCPUs (AMD EPYC, Intel Xeon).", "LAK ground state, with core levels and field gradients, in VASP (161 atoms): 752 s on 16 vCPUs (Intel Xeon).", "HSE06 ground state, with core levels and field gradients, in VASP (161 atoms): 2,965 s on 16 vCPUs (AMD EPYC)."]}